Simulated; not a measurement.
{"formula": "GdGaGe2O7", "space_group": "P2_1/c", "property": "band gap and magnetic moments under pressure", "method": {"name": "r²SCAN, from cells of slightly less and more volume with the shape and atoms relaxed, at 0 K", "program": "dft", "known_error": "In our tests of r²SCAN on nine mostly stiff crystals without moments, the gap's dE/d ln V was on average 1.0 eV from the measured one and its dE/dP 7 meV per GPa, though a soft crystal's error per GPa can be many times that, and those tests say nothing of a magnet's slopes."}, "notes": ["The remaining notes are on the crystal's structure and ground state.", "The gap in r²SCAN is typically 20 to 30% too narrow, by our tests.", "r²SCAN can choose the wrong magnetic order, or give one to a crystal that really has none."], "caution": "The crystal's structure or ground state is in some doubt; see the notes after the results.", "values": {"gap_slope_with_pressure_meV_per_GPa": 38.4, "gap_slope_with_log_volume_eV": -5.3, "least_direct_gap_slope_with_log_volume_eV": -4.82, "log_moment_slope_with_log_volume": 0.01, "hydrostatic_bulk_modulus_GPa": 138}, "structure": {"cell": {"a": 7.182, "b": 6.57, "c": 12.785, "beta": 117.65}, "sites": [["Gd", "4e", 0.2397, 0.1454, 0.4739], ["Ga", "4e", 0.2112, 0.1004, 0.7309], ["Ge", "4e", 0.2162, 0.6576, 0.4579], ["Ge", "4e", 0.2997, 0.5888, 0.7223], ["O", "4e", 0.011, 0.6616, 0.9231], ["O", "4e", 0.1509, 0.6881, 0.1868], ["O", "4e", 0.2103, 0.0526, 0.8736], ["O", "4e", 0.2172, 0.1109, 0.2805], ["O", "4e", 0.2557, 0.5008, 0.5793], ["O", "4e", 0.4115, 0.6726, 0.9801], ["O", "4e", 0.4286, 0.1225, 0.6903]], "relaxed_in": "r²SCAN", "starting_structure": "a calculated one from the Materials Project"}, "ground_state": {"method": "r²SCAN", "program": "dft", "energy_above_hull_meV_per_atom": 2, "band_gap_eV": 3.78, "magnetic_order": "ferromagnetic", "kind_of_order_is_decided_in_this_method": false}, "notes_on_the_results": {"notes": ["With 2% less and more volume (steps of 0.02 in ln V), and the shape and atoms relaxed, in the same magnetic order, the pressure changes by +2.96 and −2.56 GPa, which is a bulk modulus of 138 GPa. Each 1% of volume changes a by 0.53%, b by 0.22% and c by 0.31%, and the angles too.", "The r²SCAN gap changes by +107 meV when squeezed and by −105 meV when stretched, so dE/d ln V is −5.30 eV and dE/dP is 38.4 meV per GPa.", "The least direct gap changes by +100 meV when squeezed and by −93 meV when stretched, so its dE/d ln V is −4.82 eV and its dE/dP is 35.0 meV per GPa.", "The integral of the spin density's size, which is 0.64 μB per atom, changes by −0.02% when squeezed and by +0.02% when stretched, so d ln m/d ln V is 0.01. The net moment doesn't change.", "The remaining notes are on the crystal's structure and ground state.", "The magnetic order is undecided, since the lowest states are too close to rank with confidence."]}, "run_times": {"this_property": ["r²SCAN relaxation in a fixed cell, 9 runs (44 atoms, 90 k-points, spin-polarised): from 62 s to 4.9 min (both of those: 4 steps) on 16 vCPUs, summing to 24 min.", "r²SCAN single point with band energies, 3 runs (44 atoms, 90 k-points, bands at 40 k-points, spin-polarised): 53 to 62 s each on 16 vCPUs (AMD EPYC), summing to 2.9 min.", "Together these used 7.3 vCPU-hours."]}}